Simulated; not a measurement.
{"series": "CH2C(O)CHCCH*, on the clean faces of conductors", "what_changes": "the face", "about": "These values are gathered from the members' own records, and the series may have further members that aren't given here. A pair of members is compared in the methods that have both. The methods disagree on it if two put it in opposite orders, each by more than any stated margin, and it's otherwise too close to tell if one is within that margin. Signs are counted likewise. A percentage is null where the mean size is within the margin. Agreement between methods doesn't show that they're right.", "quantities": [{"quantity": "the energy of 5 CH4(g) + H2O(g) → CH2C(O)CHCCH* + 9 H2(g), in eV", "methods_and_checks": ["Plane-wave PAW DFT. rev-vdW-DF2 made the structures and vibrations, from starts that learned potentials proposed, and r²SCAN+rVV10, optB88-vdW and RPBE are single points on those structures. optB88-vdW is close kin to rev-vdW-DF2, so their agreement shows little, and RPBE has no dispersion, so it binds large fragments too weakly. A star marks what is adsorbed. Each fragment is alone in its cell on a clean face, where a film that grows is crowded and rough. Energies are electronic, with no zero-point energy unless they say so. Against 9 binding energies of H, O and small molecules on Ru, Rh and Ir, derived from measurements, the mean absolute error was 0.33 eV (29% of the mean size) in rev-vdW-DF2, 0.49 (43%) in r²SCAN+rVV10, 0.33 (29%) in optB88-vdW and 0.29 (25%) in RPBE. In rev-vdW-DF2, all of them were too strong. RPBE's error is mostly that of NH₃ and two alkanes, which it binds too weakly or not at all. In rev-vdW-DF2, 7 differences between them of over 0.2 eV (0.61 on average) were 25% off, and 100% had the right sign. So rev-vdW-DF2 missed our pass mark (0.2 eV and 25%, with differences under 50% off and 85% right in sign). Trends between faces are barely tested. No measured case had a halogen, a precursor or a large ligand, or was on Mo or a compound."], "members": [{"member": "IrAl(110)", "rev-vdW-DF2": 5.07, "r²SCAN+rVV10": 5.55, "optB88-vdW": 5.11, "RPBE": 7.06}, {"member": "Mo(110)", "rev-vdW-DF2": 2.88, "r²SCAN+rVV10": 3.35, "optB88-vdW": 2.92, "RPBE": 5.06}, {"member": "NiAl(100)", "rev-vdW-DF2": 3.25, "r²SCAN+rVV10": 3.81, "optB88-vdW": 3.04, "RPBE": 5.12}, {"member": "RuAl(110)", "rev-vdW-DF2": 4.78, "r²SCAN+rVV10": 5.26, "optB88-vdW": 4.82, "RPBE": 6.93}, {"member": "ScSi(010)", "rev-vdW-DF2": 4.4, "r²SCAN+rVV10": 5.15, "optB88-vdW": 4.22, "RPBE": 6.36}], "agreement": {"margin": 0.05, "all methods but RPBE": {"on_each_member's_sign": {"agree": 5, "disagree": 0}, "on_each_pair's_order": {"agree": 10, "disagree": 0}}, "all methods": {"on_each_member's_sign": {"agree": 5, "disagree": 0}, "on_each_pair's_order": {"agree": 10, "disagree": 0}}, "r²SCAN+rVV10 against rev-vdW-DF2": {"on_each_member's_sign": {"agree": 5, "disagree": 0}, "on_each_pair's_order": {"agree": 10, "disagree": 0}, "mean_difference": 0.548, "mean_absolute_difference_as_percent_of_the_mean_size": 13.4, "mean_absolute_difference_in_changes_between_members_as_percent_of_their_mean_size": 10.8}, "optB88-vdW against rev-vdW-DF2": {"on_each_member's_sign": {"agree": 5, "disagree": 0}, "on_each_pair's_order": {"agree": 10, "disagree": 0}, "mean_difference": -0.054, "mean_absolute_difference_as_percent_of_the_mean_size": 2.5, "mean_absolute_difference_in_changes_between_members_as_percent_of_their_mean_size": 12.2}, "RPBE against rev-vdW-DF2": {"on_each_member's_sign": {"agree": 5, "disagree": 0}, "on_each_pair's_order": {"agree": 10, "disagree": 0}, "mean_difference": 2.03, "mean_absolute_difference_as_percent_of_the_mean_size": 49.8, "mean_absolute_difference_in_changes_between_members_as_percent_of_their_mean_size": 13.7}}}]}